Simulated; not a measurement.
{"formula": "La3Cu2Au", "space_group": "P-3m1", "property": "Bader charges", "method": {"name": "r²SCAN, with Bader's analysis of the density", "program": "our DFT code", "known_error": "In our tests on over 100 crystals, our DFT code's and VASP's mean charges of an element differed by 0.01 e in the median, and by about 0.3 e at most, in perchlorates, where our DFT code's match a calculation with all the electrons."}, "notes": ["Sites are numbered by element in the order of the structure's list, and are given only where an element's atoms differ by 0.05 e or more.", "A Bader charge is not an oxidation state: in a salt it's usually smaller, and in an alloy it also counts how the atoms share the space.", "Our own script averages the atoms' charges, and gives any maximum of the density on a bond between two like atoms of a non-metal or metalloid to those atoms.", "Electrons between the atoms, as in an electride, count as an atom's unless the density has a maximum there.", "The values leave out spin–orbit coupling."], "structure": {"cell": {"a": 5.216, "c": 6.453}, "sites": [["La", "1a", 0, 0, 0], ["La", "2d", "1/3", "2/3", 0.328], ["Cu", "2d", "1/3", "2/3", 0.8524], ["Au", "1b", 0, 0, 0.5]], "relaxed_in": "r²SCAN", "starting_structure": "a calculated one from the Alexandria database"}, "values": {"mean_charges_e": {"La": 1.32, "Cu": -1.13, "Au": -1.69}, "charges_of_unlike_sites_e": {"La1": 1.28, "La2": 1.34}, "mean_basin_volumes_Å3": {"La": 23.7, "Cu": 24.5, "Au": 31.9}}, "ground_state": {"method": "r²SCAN", "program": "our DFT code", "energy_above_hull_meV_per_atom": 63, "magnetic_order": "none"}, "run_times": {"this_property": ["Our DFT code, r²SCAN single point with Bader charges (6 atoms, 800 k-points): 14 s on 4 vCPUs (AMD EPYC)."]}}